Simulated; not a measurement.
{"formula": "BaGa4", "space_group": "I4/mmm", "property": "phonon-limited electrical resistivity", "method": {"name": "Harmonic phonons and their coupling to the electrons by linear response in r²SCAN, without spin–orbit coupling, and then the Boltzmann equation, whose result our own script scales to the converged plasma energy", "program": "dft", "known_error": "In our tests it gave 0.35 to 1.6 times the measured resistivities of 37 compounds, and typically 0.85 times."}, "notes": ["The mesh of phonons stands for a supercell 13 Å wide. The electrons' smearing of 0.4 eV, with which the phonons were calculated, can hide a weak charge-density wave. For the sums over the Fermi surface, the phonons and their coupling were interpolated onto a much denser mesh.", "The resistivity that is given without an axis is the inverse of the conductivity's mean over directions, the mean free path is a mean too, and the plasma energy a root mean square.", "In our tests on 20 superconductors, λ in r²SCAN was typically 1.5 times the value inferred from experiment."], "caution": "Some of these results are doubtful; see the notes after them.", "values": {"resistivity_300K_microohm_cm": 22, "resistivity_by_axis_300K_microohm_cm": {"a": 18, "c": 38}, "resistivity_rise_300K_percent_per_K": 0.35, "resistivity_77K_microohm_cm": 4.0, "resistivity_of_8nm_wire_along_best_of_three_axes_300K_microohm_cm": 41, "current_weighted_mean_free_path_300K_nm": 10, "drude_lifetime_300K_fs": 10, "electronic_thermal_conductivity_by_wiedemann_franz_300K_W_per_m_K": 34, "plasma_energy_eV": 4.8, "plasma_energy_by_axis_eV": {"a": 5.2, "c": 3.6}, "root_mean_square_fermi_speed_1e6_m_per_s": 0.86, "states_of_both_spins_at_fermi_level_per_eV_per_atom": 0.27, "electron_phonon_coupling_lambda": 0.42, "transport_electron_phonon_coupling": 0.43, "phonon_energy_below_which_half_of_the_transport_coupling_lies_meV": 12, "phonon_energy_below_which_half_of_the_resistivity_at_77K_lies_meV": 11}, "structure": {"cell": {"a": 4.574, "c": 10.685}, "sites": [["Ba", "2a", 0, 0, 0], ["Ga", "4d", 0, 0.5, 0.25], ["Ga", "4e", 0, 0, 0.378]], "relaxed_in": "r²SCAN", "starting_structure": "a measured one from the Crystallography Open Database"}, "ground_state": {"method": "r²SCAN", "program": "dft", "energy_above_hull_meV_per_atom": 0, "magnetic_order": "none"}, "notes_on_the_results": {"notes": ["In μΩ cm, the resistivity is 1207 times the transport coupling, λ_tr, over the square of the plasma energy in eV, times 0.97 for how fully 300 K excites the phonons, and times 0.98 for the rest: the current favours the states that scatter least, and the bands change within kT of the Fermi level. The rise with temperature and the value at 77 K are by Ziman's formula, which at 77 K lay 10 to 80% above the full Boltzmann equation in our tests.", "The wire is a square one along a, the best of three directions at right angles, whose walls scatter every electron diffusely. Wires in other directions may differ: in our two tests on cubic metals, they gave up to 7% more in NiAl, and about twice as much in ReO₃.", "The mean free path isn't scaled to the converged plasma energy, and its convergence with the mesh for the Fermi surface wasn't checked. With an eighth of the points on the mesh for the Fermi surface, the resistivity comes out within 1%, and the wire's differs by 4%. The full mesh's density of states is within 3% of the converged one. The phonons' own mesh wasn't refined. At q = (0.5, 0, 0.5) in the reciprocal axes of the cell that is given, where a distortion would double the primitive cell, the phonons are merely interpolated, so an instability there could be missed."]}, "run_times": {"this_property": ["r²SCAN single point, 2 runs (5 atoms): 5 s (75 k-points) and 7 s (864 k-points) on 4 vCPUs (AMD EPYC).", "r²SCAN relaxation (5 atoms, 400 k-points, 2 steps): 7 s on 4 vCPUs (AMD EPYC).", "r²SCAN DFPT electron–phonon coupling with its ground state, Boltzmann resistivity and Eliashberg equations (5 atoms, 432 k-points, 16-point q-mesh, 8,192-point fine k- and q-mesh): 44 min on 16 vCPUs (AMD EPYC).", "Together these used 12 vCPU-hours."]}}